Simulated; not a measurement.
{"formula": "Mg14ZnNiO16", "space_group": "Pmmm", "property": "relaxed structure and formation energy", "method": {"name": "r²SCAN+U (U = 2.4 eV on Ni)", "program": "dft", "known_error": "On oxides and halides with a U in our tests, it missed measured formation enthalpies by 0.03 eV per atom and volumes by 1% on average. Its competing phases and elements may have used any of our builds. Put on one zero, their energies agreed within 0.13 meV per atom in nine of ten, but about one magnetic run in fifty ended in another state."}, "notes": ["A learned potential took the relaxation's first steps, and DFT finished it. No distortion of lower symmetry was looked for, except any that an order of spins or orbitals brings, so the crystal may be unstable against one.", "The hull is built from a list of measured and predicted phases of these elements, in the same method. Most of those were relaxed by a learned potential and then loosely by DFT, which in a few left the potential's cell as it was.", "The energies of the metals with a U, and of O₂, F₂ and Cl₂, each have a shift that is fitted to measured formation enthalpies.", "A label such as Mg1 counts that element's sites, in the structure's order.", "The formation energy is relative to hcp Mg, hcp Zn, Ni's fitted energy and O₂'s fitted energy.", "The relaxed crystal is itself among the listed phases, one from the Materials Project.", "In our tests on oxides of divalent Mn or Ni, the gap in r²SCAN with a U was mostly too narrow, by up to 1.8 eV.", "r²SCAN+U can choose the wrong magnetic order, or give one to a crystal that really has none."], "structure": {"cell": {"a": 4.207, "b": 8.412, "c": 8.417}, "sites": [["Mg", "1a", 0, 0, 0], ["Mg", "1c", 0, 0, 0.5], ["Mg", "2o", 0.5, 0.2503, 0], ["Mg", "2p", 0.5, 0.2512, 0.5], ["Mg", "2s", 0.5, 0, 0.2501], ["Mg", "2t", 0.5, 0.5, 0.2511], ["Mg", "4u", 0, 0.2508, 0.2505], ["Zn", "1e", 0, 0.5, 0], ["Ni", "1g", 0, 0.5, 0.5], ["O", "1b", 0.5, 0, 0], ["O", "1d", 0.5, 0, 0.5], ["O", "1f", 0.5, 0.5, 0], ["O", "1h", 0.5, 0.5, 0.5], ["O", "2m", 0, 0.2473, 0], ["O", "2n", 0, 0.2487, 0.5], ["O", "2q", 0, 0, 0.2503], ["O", "2r", 0, 0.5, 0.2519], ["O", "4v", 0.5, 0.2508, 0.25]], "relaxed_in": "r²SCAN+U (U = 2.4 eV on Ni)", "before_relaxation": {"source": "a calculated one from the Materials Project", "space_group": "Pmmm", "cell": {"a": 4.261, "b": 8.518, "c": 8.524}, "sites": [["Mg", "1a", 0, 0, 0], ["Mg", "1c", 0, 0, 0.5], ["Mg", "2o", 0.5, 0.2504, 0], ["Mg", "2p", 0.5, 0.2513, 0.5], ["Mg", "2s", 0.5, 0, 0.2501], ["Mg", "2t", 0.5, 0.5, 0.251], ["Mg", "4u", 0, 0.2508, 0.2505], ["Zn", "1e", 0, 0.5, 0], ["Ni", "1g", 0, 0.5, 0.5], ["O", "1b", 0.5, 0, 0], ["O", "1d", 0.5, 0, 0.5], ["O", "1f", 0.5, 0.5, 0], ["O", "1h", 0.5, 0.5, 0.5], ["O", "2m", 0, 0.2469, 0], ["O", "2n", 0, 0.2491, 0.5], ["O", "2q", 0, 0, 0.2503], ["O", "2r", 0, 0.5, 0.2527], ["O", "4v", 0.5, 0.2508, 0.25]]}}, "values": {"formation_energy_eV_per_atom": -2.847, "energy_above_hull_meV_per_atom": 6, "band_gap_eV": 3.88, "density_g_per_cm3": 4.02, "volume_Å3_per_atom": 9.31, "magnetic_order": "antiferromagnetic", "kind_of_order_is_decided_in_this_method": true, "net_moment_μB_per_formula_unit": 0.0, "dimensions_of_bonding": 3, "is_polar": false, "nearest_neighbours_Å": {"Mg–O": 2.08, "Ni–O": 2.09, "Zn–O": 2.1}, "neighbours": {"Mg1, Mg2, Mg3, Mg4, Mg5, Mg6 and Mg7": "6 O at 2.08 to 2.11 Å [MgO₆ octahedron]", "Zn": "6 O (2 at 2.10, 2 at 2.12 and 2 at 2.13 Å) [ZnO₆ octahedron]", "Ni": "6 O (2 at 2.09, 2 at 2.10 and 2 at 2.11 Å) [NiO₆ octahedron]", "O1, O2, O7 and O9": "6 Mg at 2.10 to 2.11 Å", "O3": "4 Mg (2 at 2.10 and 2 at 2.11 Å) and 2 Zn at 2.10 Å", "O4": "4 Mg (2 at 2.09 and 2 at 2.10 Å) and 2 Ni at 2.10 Å", "O5": "5 Mg (1 at 2.08, 2 at 2.10 and 2 at 2.11 Å) and 1 Zn at 2.13 Å", "O6": "5 Mg (1 at 2.09 and 4 at 2.10 Å) and 1 Ni at 2.11 Å", "O8": "1 Ni at 2.09 Å, 4 Mg at 2.10 Å and 1 Zn at 2.12 Å"}, "shortest_distances_of_other_pairs_Å": {"Mg–Mg": 2.96, "Mg–Ni": 2.97, "Mg–Zn": 2.97}, "lowest_mixture_of_other_formulas": [{"formula": "MgO", "space_group": "Fm-3m", "share_of_atoms": 0.688, "formation_energy_eV_per_atom": -3.047, "structure_is_from": "the Materials Project"}, {"formula": "Mg3NiO4", "space_group": "Pm-3m", "share_of_atoms": 0.25, "formation_energy_eV_per_atom": -2.607, "structure_is_from": "the Materials Project"}, {"formula": "ZnO", "space_group": "P6_3mc", "share_of_atoms": 0.062, "formation_energy_eV_per_atom": -1.71, "structure_is_from": "the Materials Project"}], "energy_above_that_mixture_meV_per_atom": 6}, "notes_on_the_results": {"notes": ["Through its 6 O, each Mg shares edges with 8 to 12 Mg, 0 to 2 Zn and 0 to 2 Ni, and corners with 4 to 6 Mg (Mg–O–Mg 178 to 180°), 0 to 2 Zn and 0 to 2 Ni. Through its 6 O, Zn shares edges with 12 Mg, and corners with 2 Mg, 2 Zn (Zn–O–Zn 180°) and 2 Ni. Through its 6 O, Ni shares edges with 12 Mg, and corners with 2 Mg, 2 Zn and 2 Ni (Ni–O–Ni 180°).", "Another structure of this formula, one from the Materials Project in space group P4/mmm, is level with the crystal, and has nearly the same volume.", "Occupations of the d shells' natural orbitals, out of 1 for each spin, with U = 2.4 eV on Ni: Ni, majority 1.00 × 4, 0.99 and minority 1.00 × 3, 0.17, 0.16.", "Whether the band gap is direct is left open, since the calculated cell, of 64 atoms, is nearly 32 copies of a smaller one, whose bands it folds together."]}, "run_times": {"relaxation_and_ground_state": ["The learned potential PET-OMat, first guess at the structure, which DFT may not use (32 atoms): 12 s on 4 vCPUs (AMD EPYC).", "r²SCAN+U single point, 4 runs (32 atoms): from 9 s (24 k-points, light settings) to 22 s (32 k-points, spin-polarised) on 4 vCPUs (AMD EPYC), summing to 65 s.", "r²SCAN+U single point, 11 runs (spin-polarised): from 7 s (32 atoms, 54 k-points, light settings) to 36 s (64 atoms, 90 k-points) on 16 vCPUs (AMD EPYC), summing to 2.6 min.", "r²SCAN+U relaxation (32 atoms, 32 k-points, spin-polarised, 5 steps): 19 s on 16 vCPUs (AMD EPYC).", "r²SCAN+U single point with band energies, 3 runs (64 atoms, 90 k-points, spin-polarised): from 53 s (bands at 12 k-points) to 1.7 min (bands at 51 k-points) on 16 vCPUs (AMD EPYC), summing to 3.9 min.", "Together these used 1.9 vCPU-hours."]}}